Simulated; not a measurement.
{"formula": "Ti2Fe3As2", "space_group": "R3m", "property": "effective masses", "method": {"name": "r²SCAN without spin–orbit coupling or phonons, as the bare bands' conductivity masses, averaged over each edge's carriers at 300 K", "program": "The DFT code and BoltzTraP2 26.3.1"}, "notes": ["A carrier's mass is the harmonic mean over directions.", "The distance to the next band is the least at one k-point, among the states within 0.1 eV of the edge.", "Spin–orbit coupling splits a degenerate valence top, and can make the holes' density-of-states mass lighter.", "Coordinates of k are in the reciprocal axes of the conventional cell.", "The remaining notes are on the crystal's structure and ground state.", "r²SCAN puts the magnetic metals Cr, Fe and Co too low in energy beside many of their compounds, so one that has been made can seem unstable, most of all where that element is among its competing phases."], "caution": "Some of these results are doubtful; see the notes after them.", "structure": {"cell": {"a": 4, "c": 19.48}, "sites": [["Ti", "3a", 0, 0, 0], ["Ti", "3a", 0, 0, 0.4894], ["Fe", "3a", 0, 0, 0.1237], ["Fe", "3a", 0, 0, 0.617], ["Fe", "3a", 0, 0, 0.8718], ["As", "3a", 0, 0, 0.2503], ["As", "3a", 0, 0, 0.7419]], "relaxed_in": "r²SCAN", "starting_structure": "a calculated one from the Open Quantum Materials Database"}, "values": {"electron_mass_mₑ": 8.2, "electron_masses_by_direction_mₑ": {"in the ab plane": 9.9, "along c": 6.1}, "electron_density_of_states_mass_mₑ": 27, "effective_density_of_conduction_states_at_300_K_per_cm3": 3.5e+21, "conduction_bottom_at": "near k = (0.21, 0.4, 1)", "distance_to_the_next_conduction_band_eV": 0.0, "hole_mass_mₑ": 0.84, "hole_masses_by_direction_mₑ": {"in the ab plane": 0.71, "along c": 1.4}, "hole_density_of_states_mass_mₑ": 1.9, "effective_density_of_valence_states_at_300_K_per_cm3": 6.3e+19, "valence_top_at": "Γ", "distance_to_the_next_valence_band_eV": 0.0}, "ground_state": {"method": "r²SCAN", "program": "dft", "energy_above_hull_meV_per_atom": 227, "magnetic_order": "none"}, "notes_on_the_results": {"notes": ["Two bands meet at the valence top, to within 5 meV.", "HSE06 puts the conduction bottom near k = (0.29, 0, 1.25), so the electrons' masses may differ from these.", "The gap of these bands, 0.97 eV, is well under HSE06's with spin–orbit coupling, 1.73, but HSE06 can overstate the gaps of such compounds, so either may be the nearer.", "The remaining notes are on the crystal's structure and ground state.", "At its size, the gap in r²SCAN is typically 20 to 40% too narrow, by our tests, and can be under half the real one."], "on_the_method": {"known_error": "We have no test on bands as narrow as its electrons', whose masses depend strongly on the functional, and whose real carriers often hop as small polarons."}}, "run_times": {"this_property": ["r²SCAN single point with band energies, 5 runs (7 atoms, 256 k-points): from 10 s (bands at 88 k-points) to 26 s (bands at 320 k-points) on 4 vCPUs (AMD EPYC), summing to 91 s.", "BoltzTraP2, band interpolation and Boltzmann transport (7 atoms, 7 bands, 579 irreducible k-points): 13 s on 4 vCPUs (AMD EPYC).", "Together these used 6.9 vCPU-minutes."]}}